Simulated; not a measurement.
{"reaction": "La(vinyl)Cl2 → LaCl2 + vinyl", "what": "Loss of vinyl from dichloro(vinyl)lanthanum as a radical, in the gas", "ligands": {"vinyl": "vinyl"}, "about": "Each species is calculated as one uncharged molecule in vacuum, in its lowest form found, whatever its form in a real solid, liquid or vapour. Molecules are chosen to fill series, and some have never been made.", "series": ["Loss of vinyl from M(vinyl)Cl2 as a radical, in the gas", "Loss of X from LaCl2X as a radical, in the gas", "Loss of vinyl from La(vinyl)Z2 as a radical, in the gas"], "method": {"program": "The DFT code, in Gaussian basis sets, with all electrons and scalar relativity (X2C).", "structures": "Shapes, conformers and spins were searched with the learned potential OrbMol-v2. The lowest few of each spin were then relaxed in PBE0-D3(BJ), which also gave the harmonic vibrations. That used x2c-TZVPPall on C and H, and the energies' basis on other atoms.", "energies": "Single points on those structures, each with a search for lower electronic states, in x2c-TZVPPall (quadruple zeta from K on) with added diffuse functions, and with no counterpoise correction. Open shells are unrestricted, and so is a singlet where that lowers it. Each species has the spin that is lowest in ωB97M-V, which is the main method. ωB97M(2) is a double hybrid. Its second-order term can fail badly for a partly filled d shell, above all in the first row.", "CCSD(T)": "On restricted Hartree–Fock orbitals, in x2c-TZVPPall, plus MP2's change on going to x2c-QZVPPall with added diffuse functions. Hf to Hg instead have cc-pwCVTZ-PP and cc-pwCVQZ-PP, with core potentials. The valence is correlated, with any shells just under it, and the rest is frozen. It isn't extrapolated to a complete basis.", "thermal_terms": "An ideal gas at 1 bar, of rigid rotors with PBE0-D3(BJ)'s unscaled harmonic vibrations. The entropy of modes under about 100 cm⁻¹ is damped by Grimme's formula. Only one conformer counts, so entropies and free energies of floppy molecules are rough. All the methods share these terms, and the spin–orbit shift.", "charges_and_bond_orders": "Intrinsic charges and spin populations come from the DFT code's own form of intrinsic atomic orbitals, and bond orders are Wiberg–Mayer indices in similar orbitals.", "spin_orbit_coupling": "Its shift is that of self-consistent two-component PBE0, in a triple-zeta basis with spin–orbit core potentials on heavy atoms. A light degenerate radical has its first-order lowering instead, and a free F, Cl or Br atom has its hydride's shift plus that lowering (an atom's from the DFT code's built-in PBE atom)."}, "check_against_measurements": "This reaction counts as unchecked, as the check had too few cases like it. On 30 measured transition metals' bond enthalpies (nearly all to F, Cl or methyl, and none of them to Zr or Hf), ωB97M-V is off by a mean of 18 kJ/mol (4.8%), and passes the marks that were set beforehand.", "check_of_the_search": "Of 139 random reactions that were searched again, with 2.5 times the effort and other random starts, 0 of 263 species and 2 of 32 saddles came out over 4 kJ/mol lower. The largest fall in a barrier was 41 kJ/mol (13%). The reaction enthalpies moved by a mean of 0.1 kJ/mol (0.04%). That leaves out 1 whose repeat hadn't ended.", "products_less_reactants": {"enthalpy_at_298_K_kJ_per_mol": {"ωB97M-V": 348.4, "PBE0-D3(BJ)": 327.7, "r²SCAN-D4": 317.0, "ωB97M(2)": 339.4, "CCSD(T)": 335.0}, "agreement": "The 5 values agree on its sign. They span 31 kJ/mol, or 9% of ωB97M-V's.", "its_parts_kJ_per_mol": {"ωB97M-V electronic energy": 356.0, "spin–orbit shift": 0.0, "PBE0-D3(BJ) zero-point energy": -8.5, "heating to 298 K": 1.0}, "PBE0-D3(BJ)_entropy_at_298_K_J_per_mol_K": 163, "ωB97M-V_Gibbs_energy_at_1_bar_kJ_per_mol": {"298 K": 300, "500 K": 265, "700 K": 230}, "D3(BJ)_dispersion's_part_of_PBE0's_value_kJ_per_mol": 5.3}, "the_broken_bond_in_PBE0-D3(BJ)": {"ligand": "vinyl", "distances_Å": {"La–C": 2.401}, "bond_order": 0.82, "relaxed_force_constant_N_per_m": 160, "ligand's_intrinsic_charge_e": -0.3, "ligand's_Bader_charge_e": -0.58, "electronic_energy_to_part_the_unrelaxed_fragments_kJ_per_mol": 362, "their_relaxation_afterwards_kJ_per_mol": {"the rest": -3, "the ligand": -26}}, "ceilings_on_the_rate": {"method": "A rough ceiling, as no path was searched: the equilibrium constant, times the rate at which the two products would rejoin if every collision of hard spheres 5 Å across did so, and at most kT/h. A barrier to rejoining, a change of spin or the need to line up makes the real rate lower, perhaps by powers of ten. It's the forward rate alone, in the high-pressure limit, so a small molecule at a reactor's pressure can be far slower, and a surface far faster. The rates aren't checked against measurements, and an error of 10 kJ/mol changes one 8-fold at 300 °C. The methods share their entropies, whose error can be tenfold too, and isn't in the spread.", "200 °C": {"log10_of_the_rate_per_s": {"ωB97M-V": -19.9, "PBE0-D3(BJ)": -17.6, "r²SCAN-D4": -16.4, "ωB97M(2)": -18.9, "CCSD(T)": -18.4}, "spread_across_methods_in_powers_of_ten": 3.5, "in_ωB97M-V": {"set_by": "the products' parting", "ΔH_kJ_per_mol": 347, "log10_of_the_prefactor_of_exp(−ΔH/RT)_per_s": 18.4}}, "300 °C": {"log10_of_the_rate_per_s": {"ωB97M-V": -13.1, "PBE0-D3(BJ)": -11.3, "r²SCAN-D4": -10.3, "ωB97M(2)": -12.3, "CCSD(T)": -11.9}, "spread_across_methods_in_powers_of_ten": 2.9, "in_ωB97M-V": {"set_by": "the products' parting", "ΔH_kJ_per_mol": 345, "log10_of_the_prefactor_of_exp(−ΔH/RT)_per_s": 18.3}}, "400 °C": {"log10_of_the_rate_per_s": {"ωB97M-V": -8.4, "PBE0-D3(BJ)": -6.8, "r²SCAN-D4": -6.0, "ωB97M(2)": -7.7, "CCSD(T)": -7.4}, "spread_across_methods_in_powers_of_ten": 2.4, "in_ωB97M-V": {"set_by": "the products' parting", "ΔH_kJ_per_mol": 344, "log10_of_the_prefactor_of_exp(−ΔH/RT)_per_s": 18.3}}}, "species": [{"species": "La(vinyl)Cl2", "name": "dichloro(vinyl)lanthanum", "formula": "C2H3Cl2La", "spin": "singlet", "starts_relaxed": {"by the learned potential": 32, "by DFT, until clearly higher": 3}, "in_PBE0-D3(BJ)": {"bonds_to_the_centre": [{"ligand": "vinyl", "count": 1, "distances_Å": {"La–C": 2.401}, "bond_order": 0.82, "relaxed_force_constant_N_per_m": 160, "ligand's_intrinsic_charge_e": -0.3}, {"ligand": "Cl", "count": 2, "distances_Å": {"La–Cl": 2.595}, "bond_order": 0.97, "relaxed_force_constant_N_per_m": 150, "ligand's_intrinsic_charge_e": -0.42}], "angles_degrees": {"C–La–Cl": [114], "Cl–La–Cl": [121]}, "centre's_charge_e": {"intrinsic": 1.15, "Bader": 2.03}, "dipole_moment_D": 4.34, "highest_filled_level_eV": -7.5, "orbital_gap_eV": 5.39, "zero_point_energy_kJ_per_mol": 108.9, "entropy_at_298_K_J_per_mol_K": 388, "strongest_harmonic_infrared_bands_[cm⁻¹,km/mol]": [[310, 196], [360, 58], [473, 68], [923, 41], [2835, 95]], "atoms_Å": "La 0.000 0.000 0.000; C -2.370 0.500 1.398; C -1.190 0.837 1.910; H -3.357 0.637 1.834; H -2.462 0.009 0.400; H -1.179 1.312 2.888; Cl 0.998 1.845 -1.527; Cl 1.304 -2.201 0.436"}}, {"species": "LaCl2", "name": "lanthanum dichloride", "formula": "Cl2La", "spin": "doublet", "⟨S²⟩_in_ωB97M-V": 0.751, "starts_relaxed": {"by the learned potential": 8, "by DFT, until clearly higher": 3}, "in_PBE0-D3(BJ)": {"bonds_to_the_centre": [{"ligand": "Cl", "count": 2, "distances_Å": {"La–Cl": 2.543}, "bond_order": 1.11, "relaxed_force_constant_N_per_m": 169, "ligand's_intrinsic_charge_e": -0.36}], "angles_degrees": {"Cl–La–Cl": [116]}, "centre's_charge_e": {"intrinsic": 0.72, "Bader": 1.41}, "centre's_intrinsic_spin_population": 1.02, "dipole_moment_D": 4.86, "highest_filled_level_eV": -4.35, "orbital_gap_eV": 2.19, "zero_point_energy_kJ_per_mol": 4.2, "entropy_at_298_K_J_per_mol_K": 317, "strongest_harmonic_infrared_bands_[cm⁻¹,km/mol]": [[323, 160]], "atoms_Å": "La 0.000 0.000 0.000; Cl -2.368 -0.686 0.623; Cl 1.252 -1.591 -1.539"}}, {"species": "vinyl", "name": "vinyl radical", "formula": "C2H3", "smiles": "[CH]=C", "spin": "doublet", "⟨S²⟩_in_ωB97M-V": 0.762}], "run_times": ["search over shapes, conformers and spins, with the learned potential OrbMol-v2, 3 runs (3 to 8 atoms): 11 to 43 s each on 4 vCPUs (AMD EPYC).", "PBE0-D3(BJ) relaxations and vibrations, in the DFT code, 3 runs (3 to 8 atoms): 19 to 546 s each on 4 vCPUs (AMD EPYC).", "single points in four functionals, with PBE0's charges and bond orders, in the DFT code, 3 runs (3 to 8 atoms): 16 to 138 s each on 4 vCPUs (AMD EPYC).", "PBE0 single points without and with spin–orbit coupling, in the DFT code, 3 runs (3 to 8 atoms): 5 to 23 s each on 4 vCPUs (AMD EPYC).", "CCSD(T) in a triple-zeta basis, and MP2 in a quadruple-zeta one, in the DFT code (8 atoms): 53 s on 16 vCPUs (AMD EPYC).", "CCSD(T) in a triple-zeta basis, and MP2 in a quadruple-zeta one, in the DFT code (3 atoms): 99 s on 8 vCPUs (AMD EPYC).", "CCSD(T) in a triple-zeta basis, and MP2 in a quadruple-zeta one, in the DFT code (5 atoms): 8 s on 4 vCPUs (AMD EPYC).", "PBE0-D3(BJ) single points of the two unrelaxed fragments, in the DFT code (3 atoms): 21 s on 4 vCPUs (AMD EPYC)."]}